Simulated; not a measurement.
{"formula": "PrSi2P6", "space_group": "Cmc2_1", "property": "orbital make-up of the electronic states", "method": {"name": "r²SCAN, with Löwdin's projections of the states", "program": "our DFT code", "known_error": "In our tests on 61 crystals, our DFT code and VASP agreed within 0.05 eV on a centre and 1 point on a share nine times in ten, but another choice of orbitals often changes a share by 10 to 60% of itself, and typically moves a centre by 0.1 eV, or by 0.3 for an early metal's d and 0.7 for a metal's p."}, "notes": ["Our DFT code projects the states on free atoms' orbitals, made orthogonal by Löwdin's method, and our own script averages over energy, so counts and shares are approximate.", "A shell's centre is the mean energy of the middle 80% of its filled states, over all its element's atoms, and its marks are the means around their 10% and 90% points. Its count includes its share of the bonds, so a formally empty shell has one too.", "Energies are from the valence-band top, and states are counted down to −17 eV. A shell may have gaps between its marks, so its centre is a mean and needn't be a level. Weight in a distant band can pull a mark far out, and the centre too.", "The shares of the highest filled and the lowest empty state are means over any states that are degenerate with them. Those within 0.3 eV can differ, since a flatter band nearby can outweigh that state.", "The rest of the states lies in shells that aren't named, such as most elements' outer s, or in no orbital, as between the atoms. Most metals' empty p shells aren't projected on, so their neighbours' counts and shares take in part of that weight.", "The d shell of Pr is wide enough to take in part of the neighbours' states, so its weight in the filled states can be too high.", "The remaining notes are on the crystal's structure and ground state.", "Pr is calculated as trivalent, with its 4f electrons held in the core, so their moment and levels are left out. Its PAW file is pslibrary's, regenerated with an added f projector that was set by agreement with VASP."], "structure": {"cell": {"a": 10.157, "b": 28.215, "c": 10.416}, "sites": [["Pr", "4a", 0, 0.0405, 0], ["Pr", "4a", 0, 0.2334, 0.4614], ["Pr", "4a", 0, 0.3111, 0.9858], ["Pr", "4a", 0, 0.4196, 0.5759], ["Si", "8b", 0.1602, 0.0806, 0.3999], ["Si", "8b", 0.1706, 0.4335, 0.2188], ["Si", "8b", 0.1708, 0.1781, 0.191], ["Si", "8b", 0.1765, 0.1656, 0.8582], ["P", "4a", 0, 0.0425, 0.2986], ["P", "4a", 0, 0.0779, 0.7214], ["P", "4a", 0, 0.1562, 0.7235], ["P", "4a", 0, 0.227, 0.176], ["P", "4a", 0, 0.3202, 0.7065], ["P", "4a", 0, 0.3452, 0.372], ["P", "4a", 0, 0.425, 0.9393], ["P", "4a", 0, 0.4685, 0.1153], ["P", "8b", 0.1533, 0.0475, 0.599], ["P", "8b", 0.1542, 0.3541, 0.2255], ["P", "8b", 0.1597, 0.4574, 0.8248], ["P", "8b", 0.1629, 0.2685, 0.689], ["P", "8b", 0.1996, 0.4708, 0.4045], ["P", "8b", 0.2027, 0.1564, 0.3987], ["P", "8b", 0.2035, 0.1224, 0.039], ["P", "8b", 0.2056, 0.2427, 0.8856]], "relaxed_in": "r²SCAN", "starting_structure": "a calculated one from the Materials Project"}, "values": {"filled_shells": {"Pr 5d": {"electrons_per_atom": 1.9, "centre_eV": -2.67, "lower_mark_eV": -8.7, "upper_mark_eV": -0.8}, "Si 3p": {"electrons_per_atom": 2.4, "centre_eV": null, "lower_mark_eV": null, "upper_mark_eV": -2.0}, "P 3p": {"electrons_per_atom": 3.6, "centre_eV": -3.5, "lower_mark_eV": -8.4, "upper_mark_eV": -1.0}}, "shares_within_0.3_eV_of_the_valence_band_top_percent": {"P 3p": 80, "Pr 5d": 7, "Si 3p": 2, "the rest": 11}, "shares_within_0.3_eV_of_the_conduction_band_bottom_percent": {"P 3p": 45, "Pr 5d": 18, "Si 3p": 9, "the rest": 27}, "shares_of_the_highest_filled_state_percent": {"P 3p": 79, "Pr 5d": 7, "Si 3p": 2, "the rest": 13}, "shares_of_the_lowest_empty_state_percent": {"P 3p": 43, "Pr 5d": 20, "Si 3p": 13, "the rest": 24}}, "ground_state": {"method": "r²SCAN", "program": "our DFT code", "energy_above_hull_meV_per_atom": 0, "magnetic_order_without_4f_moments": "none"}, "notes_on_the_results": {"notes": ["Part of Si 3p lies far down, among the s bands, which pull its lower mark down to −11.6 eV, and can pull its centre too, which comes out at −5.61 eV, so neither is given as a value.", "The remaining notes are on the crystal's structure and ground state.", "At its size, the gap in r²SCAN is typically 20 to 40% too narrow, by our tests, and can be under half the real one."]}, "run_times": {"this_property": ["Our DFT code, r²SCAN single point with density of states (72 atoms, 3×3×3 k-mesh, 6×6×6 k-mesh for the density of states): 16 min on 16 vCPUs (AMD EPYC)."]}}